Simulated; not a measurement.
{"film": "amorphous SiOₓ with x = 1.75", "guest": "Ge", "charge": "0", "method": "Plane-wave PAW DFT in our DFT code, at Γ, in fixed periodic cells with one added atom of the guest. Many starts were proposed by a learned potential, and r²SCAN found every structure here, with a cutoff of 330 eV, coarse grids and a held total spin. Energies are single points at those structures, with a free spin and the program's search for lower electronic states, in r²SCAN, r²SCAN+rVV10 and PBEsol at 570 eV, and in HSE06 and DD-PBE0 at 510 eV. (The cutoffs are smooth, and the program's warnings quote their upper ends, 10% higher.) Another method may prefer another site, spin or path than r²SCAN's. DD-PBE0 is PBE0 with 1/ε∞ of exact exchange, here 0.43. A full shell with a wide gap was tested for a magnetic state only in r²SCAN. There is no spin–orbit coupling, and no thermal or zero-point term. A cell's highest filled and lowest empty Kohn–Sham levels are given where they lie at the guest, shifted for its images, which can put them outside the gap.", "cells": "The film is modelled by 5 periodic cells, with no surface, which were chosen from 12 for a low energy and a wide gap. Each was built from chosen groups, with no dangling bond, by Wooten, Winer and Weaire's bond switching on our own rough springs, at a chosen 2.2 g/cm³, so its chemistry is assumed, and a deposited film has more defects. The learned potential PET-MAD-S 1.6 then relaxed each, with or without a brief anneal, and kept whichever of 30 or more local disturbances lowered it, and r²SCAN+rVV10 relaxed it to zero stress. This record uses 2 of them.", "check_against_measurements": "This film and charge haven't been checked. In the method's main check, which it missed, singly charged ions' barriers in SiO₂ and As₂Se₃ were about a quarter too low. Six looser comparisons were from 56% too low to 31% too high, and four disputed or doubtful measurements were missed by factors of 2 to 9.", "known_errors": "Cells' barriers scatter by a median 21% of their mean. A missed chain leaves a barrier too high, and a missed site too low. Searched twice as hard from another seed, 11 barriers under 2.8 eV moved by a mean of 7% (37% at worst). Higher ones are usually too high: 11 moved by a mean of 12% (39% at worst), mostly downwards. The RPA, at r²SCAN's structures, differed from 113 full shells' barriers by a mean of 4%, and VASP's r²SCAN from 14 barriers by 1%. In cells four times as large, 9 barriers at charge +1 moved by a mean of 1.4%, and 3 other saddles weren't found again. Real films have rarer and deeper traps, and other defects, than a few small cells do.", "film_alone": {"atoms_in_a_cell": {"Si": 40, "O": 70}, "density_g_per_cm3": 2.28, "r²SCAN_permittivity_at_Γ_as_a_median_of_three_cells": {"static": 4.16, "optical": 2.35}, "gap_at_Γ_eV": {"r²SCAN": 4.88, "r²SCAN+rVV10": 4.83, "PBEsol": 4.38, "HSE06": 5.78, "DD-PBE0": 8.06}}, "definitions": "A cell's barrier is the highest top on the lowest chain of hops found that takes the guest from its lowest site to a site at least 10 Å away, and counts from the lowest site. The search, in r²SCAN, pulled the guest from the low sites in many directions, ran elastic bands between some of them, converged the saddles that mattered, and relaxed to both sides of each. The other methods were run only at the first site and r²SCAN's one or two highest tops, so they can miss their own highest. It's that atom's own barrier, with no field and no other defect. The charge is the whole cell's, and the barrier has no correction for its images. The film's strain energy is that of its atoms as they stand, with the guest taken away, over the untouched film. Its lasting change compares the last site with the first, each emptied and relaxed. Two of the film's atoms count as bonded up to 0.33 Å over their covalent radii's sum, unless both are Si, Ge, B or P and they share two or more N, O or C neighbours. A bond is listed as broken or made only if their distance also changes by over 0.5 Å, and a metal's contacts with metals, Si or Ge aren't listed.", "this_charge's_mean_energy_over_the_stablest_at_mid-gap_eV": {"r²SCAN": 0.0, "HSE06": 0.0}, "mean_barrier_eV": {"r²SCAN": 2.59, "r²SCAN+rVV10": 2.56, "PBEsol": 2.3, "HSE06": 2.64, "DD-PBE0": 2.85}, "methods_spread_percent_of_r²SCAN's": 21, "methods_agree_on_the_cells'_order": true, "rates": {"about": "log₁₀ of the rate a second of such a move, from each method's mean barrier, with an assumed prefactor of 10¹³ a second, no field, and the film and the charge unchanged. An error of 0.2 eV is 1.5 powers of ten at 400 °C.", "100 °C": {"r²SCAN": -22.0, "r²SCAN+rVV10": -21.6, "PBEsol": -18.1, "HSE06": -22.7, "DD-PBE0": -25.5, "r²SCAN's_slowest_and_fastest_cells": [-30.3, -13.7]}, "400 °C": {"r²SCAN": -6.4, "r²SCAN+rVV10": -6.2, "PBEsol": -4.2, "HSE06": -6.8, "DD-PBE0": -8.3, "r²SCAN's_slowest_and_fastest_cells": [-11.0, -1.8]}}, "by_cell": {"cell 1": {"search": "390 pulls and 18 bands met 102 sites and 38 converged saddles, in 12,920 force calls, of which the last 4,391 gained little or nothing.", "barrier_eV": {"r²SCAN": 1.98, "r²SCAN+rVV10": 1.96, "PBEsol": 1.66, "HSE06": 2.04, "DD-PBE0": 2.27, "r²SCAN in VASP 6.6.1": 1.98}, "r²SCAN": {"lowest_site": {"film's_bonds_changed": {"broken": {"Si–O": 1}}, "neighbours_Å": "O 1.82, Si 2.48", "cell's_moment_μB": 0, "highest_filled_level": {"over_the_film's_valence_edge_eV": 1.44, "share_on_the_guest": 0.37}, "lowest_empty_level": {"over_the_film's_valence_edge_eV": 3.54, "share_on_the_guest": 0.6}, "film's_strain_energy_eV": 4.49, "atoms_within_3.6_Å_of_the_guest_xyz": "O -0.72 -1.67 -0.04; Si -2.12 0.71 -1.06; O -1.74 1.05 1.76; Si -0.50 -3.12 -0.64; O 2.78 -1.50 -0.84; O -0.39 3.11 1.01; Si -1.89 2.52 1.01; O -2.40 2.26 -0.49; O -2.26 0.73 -2.68"}, "highest_top": {"distance_from_the_lowest_site_Å": 9.3, "film's_bonds_changed_since_then": {"made": {"Si–O": 1}}, "neighbours_Å": "O 2.30, Si 2.32, O 2.42, Si 2.80", "cell's_moment_μB": 0, "highest_filled_level": {"over_the_film's_valence_edge_eV": 2.13, "share_on_the_guest": 0.4}, "lowest_empty_level": {"over_the_film's_valence_edge_eV": 3.74, "share_on_the_guest": 0.44}, "film's_strain_energy_eV": 1.57, "atoms_within_3.6_Å_of_the_guest_xyz": "O 2.13 -0.87 0.08; Si 1.67 -0.55 -1.52; O 1.00 2.20 0.10; O -1.51 -0.82 -1.91; Si -0.34 -2.01 -1.92; O -1.60 2.64 0.23; O 2.32 0.95 -1.92; Si -0.16 3.04 0.90; Si 1.68 2.35 -1.44; Si -2.98 -0.48 -1.31; O -3.10 -1.11 0.17; O -1.03 -3.14 -0.97; Si 2.83 -1.54 1.40; O -2.62 0.08 2.41; O -3.13 1.14 -1.30"}, "hops": [{"top_eV": 1.71, "neighbours_at_the_top_Å": "O 2.28", "next_site_eV": 0.59, "neighbours_there_Å": "Si 2.36, Si 2.42, O 2.46", "guest_moves_Å": 5.0, "film's_largest_move_Å": 1.3, "lesser_sites_passed": 5}, {"top_eV": 1.74, "neighbours_at_the_top_Å": "Si 2.26, Si 2.32", "next_site_eV": 1.37, "neighbours_there_Å": "Si 2.33, Si 2.43", "guest_moves_Å": 2.7, "film's_largest_move_Å": 0.8}, {"top_eV": 1.84, "neighbours_at_the_top_Å": "Si 2.47, Si 2.47, Si 2.56", "next_site_eV": 1.12, "neighbours_there_Å": "Si 2.30, Si 2.43", "guest_moves_Å": 1.5, "film's_largest_move_Å": 1.5, "lesser_sites_passed": 1}, {"top_eV": 1.78, "neighbours_at_the_top_Å": "Si 2.28, Si 2.36", "next_site_eV": 0.73, "neighbours_there_Å": "Si 2.33, Si 2.40, O 2.43", "guest_moves_Å": 3.4, "film's_largest_move_Å": 1.3, "lesser_sites_passed": 1}, {"top_eV": 1.98, "neighbours_at_the_top_Å": "O 2.30, Si 2.32, O 2.42, Si 2.80", "next_site_eV": 1.11, "neighbours_there_Å": "O 2.18, O 2.20", "guest_moves_Å": 1.2, "film's_largest_move_Å": 1.2}, {"top_eV": 1.25, "neighbours_at_the_top_Å": "O 2.43, O 2.45, Si 2.86", "next_site_eV": 1.27, "neighbours_there_Å": "O 2.33, Si 2.71", "guest_moves_Å": 1.2, "film's_largest_move_Å": 0.3}], "film's_bonds_changed_at_the_end": {"made": {"Si–O": 1}}, "lasting_change_in_the_film_eV": 0.0}}, "cell 2": {"search": "15 paths that a learned potential proposed, 743 pulls (59 of them drawing together atoms of the film that had lost a bond) and 71 bands met 133 sites and 52 converged saddles, in 22,370 force calls, until nothing was left to try.", "barrier_eV": {"r²SCAN": 3.2, "r²SCAN+rVV10": 3.16, "PBEsol": 2.95, "HSE06": 3.24, "DD-PBE0": 3.43}, "r²SCAN": {"lowest_site": {"film's_bonds_changed": {"broken": {"Si–Si": 1, "Si–O": 1}, "made": {"Si–O": 1}}, "neighbours_Å": "Si 2.40, Si 2.43", "cell's_moment_μB": 0, "highest_filled_level": {"over_the_film's_valence_edge_eV": 0.73, "share_on_the_guest": 0.5}, "lowest_empty_level": {"over_the_film's_valence_edge_eV": 2.5, "share_on_the_guest": 0.64}, "film's_strain_energy_eV": 1.9, "atoms_within_3.6_Å_of_the_guest_xyz": "Si -1.41 1.84 0.62; Si -1.04 -0.51 -2.13; O 1.43 2.85 -0.14; O -0.01 -0.12 -3.32; O 1.36 -1.62 2.59; O -1.40 -2.11 -2.24; Si 0.39 3.23 1.06; O -2.45 0.22 -2.42; O -1.58 -3.21 0.11"}, "highest_top": {"distance_from_the_lowest_site_Å": 9.7, "film's_bonds_changed_since_then": {"broken": {"Si–O": 1}, "made": {"Si–Si": 1, "Si–O": 1}}, "neighbours_Å": "O 2.20", "cell's_moment_μB": 0.0, "guest's_Hirshfeld_moment_μB": 0.12, "highest_filled_level": {"over_the_film's_valence_edge_eV": 3.23, "share_on_the_guest": 0.71}, "lowest_empty_level": {"over_the_film's_valence_edge_eV": 4.67, "share_on_the_guest": 0.44}, "film's_strain_energy_eV": 0.49, "atoms_within_3.6_Å_of_the_guest_xyz": "O -2.04 0.82 0.07; O 0.17 0.72 -2.47; O 0.32 -1.35 2.44; Si -2.79 -0.48 0.77; O 2.57 -0.28 1.67; O -2.17 -0.73 2.25; Si -2.14 2.47 -0.02; O -1.16 2.79 -1.29; O 2.95 -1.29 -0.68; Si 0.24 -0.70 -3.31; Si -0.33 2.29 -2.59; Si 1.92 -1.47 2.53; O 1.46 -1.60 -2.78"}, "hops": [{"top_eV": 2.85, "neighbours_at_the_top_Å": "Si 2.36", "next_site_eV": 2.5, "neighbours_there_Å": "O 1.99, Si 2.48", "guest_moves_Å": 1.1, "film's_largest_move_Å": 1.7}, {"top_eV": 2.85, "neighbours_at_the_top_Å": "O 1.95, Si 2.43", "next_site_eV": 1.45, "neighbours_there_Å": "O 1.78, Si 2.50", "guest_moves_Å": 1.5, "film's_largest_move_Å": 1.7}, {"top_eV": 3.13, "neighbours_at_the_top_Å": "O 2.13, O 2.18, Si 2.44", "next_site_eV": 2.44, "neighbours_there_Å": "O 2.19, O 2.21", "guest_moves_Å": 6.2, "film's_largest_move_Å": 0.8, "lesser_sites_passed": 1}, {"top_eV": 2.7, "neighbours_at_the_top_Å": "O 2.09, O 2.35", "next_site_eV": 2.16, "neighbours_there_Å": "O 1.82, Si 2.46", "guest_moves_Å": 1.0, "film's_largest_move_Å": 0.8}, {"top_eV": 3.02, "neighbours_at_the_top_Å": "Si 2.45", "next_site_eV": 2.78, "neighbours_there_Å": "O 2.15, O 2.40, Si 2.43", "guest_moves_Å": 2.1, "film's_largest_move_Å": 0.7}, {"top_eV": 3.2, "neighbours_at_the_top_Å": "O 2.20", "next_site_eV": 2.34, "neighbours_there_Å": "O 1.85, Si 2.41", "guest_moves_Å": 2.4, "film's_largest_move_Å": 0.9, "lesser_sites_passed": 1}], "film's_bonds_changed_at_the_end": {"broken": {"Si–O": 2}, "made": {"Si–Si": 1, "Si–O": 1}}, "lasting_change_in_the_film_eV": -0.93}}}, "run_times": ["further relaxations at one charge, in r²SCAN at the searches' cutoff, in our DFT code, 2 runs (111 atoms): 70 to 80 s each on one H100.", "a stretch of the search for hops, in r²SCAN at the searches' cutoff, in our DFT code, 4 runs (111 atoms): 377 to 1,341 s each on one H100.", "bands that could complete a lower chain, in r²SCAN at the searches' cutoff, in our DFT code (111 atoms): 102 s on one H100.", "single points in r²SCAN, with the search for lower states, in our DFT code, 7 runs (110 to 111 atoms): 83 to 877 s each on 8 vCPUs (AMD EPYC 9755).", "single points in r²SCAN, then r²SCAN+rVV10, then PBEsol, with the search for lower states, in our DFT code, 6 runs (111 atoms): 187 to 527 s each on 8 vCPUs (AMD EPYC 9755).", "single points in HSE06, then DD-PBE0, with the search for lower states, in our DFT code, 6 runs (111 atoms): 29 to 35 s each on one H100.", "relaxations of the film with the guest taken out, in r²SCAN at the searches' cutoff, in our DFT code, 2 runs (110 atoms): 208 to 244 s each on 4 vCPUs (AMD EPYC 9755).", "searches for saddles and their ends with a learned potential, and not DFT, 2 runs (111 atoms): 344 to 353 s each on one shared H100.", "saddles from proposed paths, in r²SCAN at the searches' cutoff, in our DFT code (111 atoms): 360 s on one H100."]}